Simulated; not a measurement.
{"formula": "(C4H6O2N2)(C4H4O4)", "space_group": "P-1", "property": "electric field gradients and quadrupole couplings", "method": {"name": "r²SCAN+rVV10", "program": "dft", "known_error": "In our tests on 74 crystals, 83 quadrupole couplings of various elements lay typically 10% from the measured ones, and within 25% four times in five, though small ones can be far off."}, "notes": ["The gradients are for atoms at rest. Vzz is the tensor's principal value of largest size. A coupling is the size of eQVzz/h, for the isotope's tabulated quadrupole moment Q (Stone, IAEA, INDC(NDS)-0833, 2021). A site's number counts its element's sites in the structure's order.", "Our tests had no ²H, and no ¹⁴N in a molecule. Where water or a CH₃, NH₃ or NH₄ group turns, a measured coupling is an average, and can be far smaller.", "The remaining notes are on the crystal's structure and ground state.", "In a crystal of molecules, the gap in r²SCAN+rVV10 was typically 35 to 45% narrower than by G₀W₀ in our tests."], "caution": "Some of these results are doubtful; see the notes after them.", "values": {"sites": {"C1": {"Vzz_1e21_V_per_m2": 3.05, "asymmetry": 0.31}, "C2": {"Vzz_1e21_V_per_m2": 3.56, "asymmetry": 0.39}, "C3": {"Vzz_1e21_V_per_m2": 3.6, "asymmetry": 0.76}, "C4": {"Vzz_1e21_V_per_m2": 3.53, "asymmetry": 0.54}, "H1": {"Vzz_1e21_V_per_m2": 2.61, "asymmetry": 0.06, "isotope": "2H", "quadrupole_coupling_size_MHz": 0.18, "highest_NQR_line_MHz": 0.138}, "H2": {"Vzz_1e21_V_per_m2": 2.69, "asymmetry": 0.08, "isotope": "2H", "quadrupole_coupling_size_MHz": 0.186, "highest_NQR_line_MHz": 0.143}, "H3": {"Vzz_1e21_V_per_m2": 2.84, "asymmetry": 0.2, "isotope": "2H", "quadrupole_coupling_size_MHz": 0.196, "highest_NQR_line_MHz": 0.157}, "H4": {"Vzz_1e21_V_per_m2": 1.99, "asymmetry": 0.15, "isotope": "2H", "quadrupole_coupling_size_MHz": 0.137, "highest_NQR_line_MHz": 0.108}, "H5": {"Vzz_1e21_V_per_m2": 2.65, "asymmetry": 0.05, "isotope": "2H", "quadrupole_coupling_size_MHz": 0.183, "highest_NQR_line_MHz": 0.139}, "O1": {"Vzz_1e21_V_per_m2": -14.7, "asymmetry": 0.13, "isotope": "17O", "quadrupole_coupling_size_MHz": 9.12, "highest_NQR_line_MHz": 2.73}, "O2": {"Vzz_1e21_V_per_m2": -12.2, "asymmetry": 0.81, "isotope": "17O", "quadrupole_coupling_size_MHz": 7.53, "highest_NQR_line_MHz": 2.05}, "O3": {"Vzz_1e21_V_per_m2": 12.4, "asymmetry": 0.13, "isotope": "17O", "quadrupole_coupling_size_MHz": 7.69, "highest_NQR_line_MHz": 2.3}, "N": {"Vzz_1e21_V_per_m2": -6.87, "asymmetry": 0.44, "Vzz_axis": "at 90° to the line to its nearest atom, an H", "isotope": "14N", "quadrupole_coupling_size_MHz": 3.39, "highest_NQR_line_MHz": 2.92}}}, "structure": {"cell": {"a": 5.821, "b": 6.535, "c": 7.252, "alpha": 110, "beta": 91.13, "gamma": 117.64}, "sites": [["C", "2i", 0.0101, 0.4158, 0.1595], ["C", "2i", 0.1332, 0.3585, 0.9836], ["C", "2i", 0.3409, 0.1524, 0.3994], ["C", "2i", 0.4284, 0.0568, 0.5273], ["H", "2i", 0.1381, 0.7648, 0.8395], ["H", "2i", 0.1617, 0.5084, 0.2966], ["H", "2i", 0.1818, 0.3793, 0.7151], ["H", "2i", 0.3292, 0.1707, 0.1376], ["H", "2i", 0.3707, 0.0877, 0.6716], ["O", "2i", 0.2215, 0.2673, 0.4591], ["O", "2i", 0.2482, 0.2353, 0.9718], ["O", "2i", 0.4015, 0.1068, 0.2217], ["N", "2i", 0.1101, 0.434, 0.84]], "relaxed_in": "r²SCAN+rVV10", "starting_structure": "a measured one from the Crystallography Open Database"}, "ground_state": {"method": "r²SCAN+rVV10", "program": "dft", "energy_above_hull_meV_per_atom": 178, "magnetic_order": "none"}, "notes_on_the_results": {"notes": ["By Löwdin's projections, N's p orbital along the axis of Vzz holds 1.57 electrons, and the two across it 1.24 each on average. These counts move charge from anions to cations, so they compare only between sites with like neighbours, and to about 0.03 electron. In our tests such counts followed large changes of a gradient, but not always those of about 10%.", "Where the asymmetry is near 1, Vzz's sign and axis say little.", "The remaining notes are on the crystal's structure and ground state.", "Its volume ends 5% smaller than in the measured structure from which it began. The calculation leaves out thermal and zero-point expansion."]}, "run_times": {"this_property": ["r²SCAN+rVV10 single point with electric field gradients (26 atoms, 192 k-points): 10 s on 16 vCPUs (AMD EPYC).", "r²SCAN+rVV10 single point (26 atoms, 192 k-points): 19 s on 16 vCPUs (AMD EPYC).", "Together these used 7.7 vCPU-minutes."]}}